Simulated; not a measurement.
{"material": "amorphous Sr₀.₇Ge₀.₃O₁.₃ on Si", "family": "amorphous insulators on silicon, germanium and other cubic channels", "design": {"channel": "Si", "host": "Sr", "guest": "Ge", "share": 0.3, "nitrogen": 0}, "what": "one cell of amorphous Sr₀.₇Ge₀.₃O₁.₃", "formula": "Sr32Ge14O60", "method": "Quenched from the melt with the learned potential PET-MAD, which also gave the vibrations, and relaxed with its cell in r²SCAN (our DFT code). The gap with vibrations is from one snapshot, so its difference from the gap at rest is noisy. A gap is at Γ. It passes over one filled level for every 20 anions, and up to as many empty ones that are spread over fewer than ten atoms. Our DFT code is version 0.2.0, and VASP is version 6.6.1, in our patched build r10. PET-MAD gives forces in two ways, as the gradient of its energy and by a quicker direct prediction, which needn't agree with it. This cell was quenched with the gradient, and the glasses in the method's own check against measurements with the direct forces. The optical permittivity is from r²SCAN in VASP.", "check_against_measurements": {"summary": "This method failed its check, against internal photoemission from one group on 12 channels and photoemission from seven groups on silicon. Between channels, a change in the insulator's conduction edge over the channel's valence edge was 0.68 eV off (root mean square), where 0.5 was allowed and predicting no change gives 0.70. A change of insulator was 0.69 eV off for electrons, against 0.64, and 0.87 for holes, against 0.92. Without silica, both were about twice as far off as predicting no change. Against internal photoemission, the conduction edges of insulators other than silica lay 0.5 eV too low on silicon, on average, and 0.5 eV too high on germanium. Barriers for holes were 0.7 eV too high on average, and Al₂O₃'s and HfO₂'s on silicon 0.9 to 2.3 eV too high. Nine of the alloy channels weren't compared, SiGe among them. The channel's gap, which the barrier for electrons subtracts, is unchecked, as are the density, the permittivity and the bonds.", "properties": {}}, "caveats": ["By our own rule, a cell is partly crystallised if its cations' strongest Bragg peak is over half a perfect crystal's. Glassy ones have 0.15 to 0.4 of it, and some lie between.", "The hybrid's gaps of these glasses can miss those of real films by about 2 eV either way. Silica's is 9.9 eV against a measured 8.9 (Afanas'ev and Stesmans, 2000)."], "quench_ps": 13.8, "partly_crystallised": false, "density_g_cm3": 4.284, "optical_permittivity_zz": 2.97, "gap_ev": {"r2scan": 2.803, "hse06": 3.829, "dielectric_dependent_pbe0": 5.343, "dielectric_dependent_pbe0_with_vibrations": 4.936}, "cations": {"Ge": {"anions_around": 4.0, "median_bond_angstrom": 1.757}, "Sr": {"anions_around": 5.812, "median_bond_angstrom": 2.549}}, "largest_force_left_ev_angstrom": 0.053, "structure_from_learned_potential": {"lattice_angstrom": [[12.356, 0.0, 0.0], [0.0, 12.356, 0.0], [0.0, 0.0, 12.356]], "sites_fractional": [["Ge", 0.5829, 0.1628, 0.8757], ["O", 0.633, 0.1977, 0.4729], ["O", 0.1822, 0.0303, 0.1874], ["Ge", 0.8082, 0.2129, 0.9857], ["Sr", 0.5223, 0.3431, 0.4085], ["O", 0.6202, 0.6143, 0.6803], ["O", 0.6959, 0.2528, 0.8977], ["Sr", 0.8139, 0.6238, 0.4022], ["O", 0.6035, 0.8909, 0.1319], ["O", 0.3098, 0.12, 0.7304], ["O", 0.5757, 0.668, 0.0928], ["O", 0.0749, 0.3059, 0.2189], ["O", 0.7727, 0.7449, 0.9779], ["O", 0.3474, 0.2508, 0.1535], ["Sr", 0.2446, 0.2294, 0.3156], ["Ge", 0.8924, 0.9239, 0.5423], ["Sr", 0.6579, 0.4285, 0.7914], ["O", 0.3514, 0.2995, 0.4768], ["Ge", 0.196, 0.4447, 0.8199], ["Sr", 0.1425, 0.7042, 0.7034], ["O", 0.5553, 0.1686, 0.7366], ["Ge", 0.004, 0.3455, 0.332], ["Sr", 0.4278, 0.3916, 0.011], ["Sr", 0.5395, 0.2057, 0.1523], ["Sr", 0.4878, 0.0548, 0.4628], ["O", 0.9681, 0.49, 0.3233], ["O", 0.214, 0.8274, 0.2825], ["Sr", 0.4247, 0.3024, 0.6803], ["O", 0.8889, 0.3289, 0.9932], ["O", 0.4697, 0.4296, 0.8276], ["O", 0.8529, 0.2329, 0.634], ["O", 0.9621, 0.7155, 0.2569], ["Sr", 0.7469, 0.9608, 0.0109], ["Ge", 0.2704, 0.691, 0.252], ["O", 0.4763, 0.1997, 0.9614], ["Sr", 0.7161, 0.1063, 0.6283], ["O", 0.8499, 0.4571, 0.7722], ["O", 0.8569, 0.9449, 0.1755], ["O", 0.1572, 0.9023, 0.7666], ["Sr", 0.9564, 0.2976, 0.7822], ["Ge", 0.2155, 0.8602, 0.8893], ["O", 0.8351, 0.5457, 0.5705], ["Ge", 0.6498, 0.6656, 0.9718], ["Sr", 0.7635, 0.7649, 0.1776], ["Sr", 0.7799, 0.096, 0.2934], ["Sr", 0.7764, 0.7291, 0.6809], ["O", 0.7423, 0.1799, 0.1065], ["Sr", 0.2301, 0.9705, 0.5907], ["O", 0.6234, 0.5607, 0.442], ["O", 0.8731, 0.7892, 0.5005], ["Sr", 0.4431, 0.803, 0.0309], ["Sr", 0.4065, 0.7601, 0.4952], ["Ge", 0.5659, 0.5422, 0.5708], ["O", 0.2199, 0.325, 0.7396], ["Sr", 0.5492, 0.5801, 0.2589], ["O", 0.829, 0.029, 0.473], ["O", 0.2436, 0.5395, 0.7289], ["O", 0.7009, 0.532, 0.957], ["O", 0.2143, 0.7718, 0.5442], ["O", 0.1039, 0.8355, 0.9758], ["O", 0.8447, 0.9296, 0.6785], ["O", 0.9497, 0.6533, 0.741], ["O", 0.3002, 0.6903, 0.1163], ["O", 0.5876, 0.4021, 0.5957], ["O", 0.0407, 0.4534, 0.6339], ["O", 0.4257, 0.931, 0.5989], ["O", 0.7471, 0.5841, 0.2334], ["O", 0.5578, 0.726, 0.8818], ["O", 0.2953, 0.0279, 0.3889], ["Sr", 0.4476, 0.9845, 0.7759], ["O", 0.0323, 0.9544, 0.5306], ["Sr", 0.2955, 0.1106, 0.0335], ["Sr", 0.8957, 0.5658, 0.9281], ["Sr", 0.1725, 0.6283, 0.9935], ["O", 0.8822, 0.2775, 0.3595], ["Sr", 0.9883, 0.9974, 0.7991], ["Sr", 0.7684, 0.3528, 0.5133], ["O", 0.0807, 0.1436, 0.7006], ["O", 0.276, 0.7326, 0.8623], ["O", 0.1557, 0.1892, 0.912], ["O", 0.3948, 0.9471, 0.1869], ["O", 0.6097, 0.0257, 0.8941], ["O", 0.1548, 0.6099, 0.2868], ["O", 0.0957, 0.3148, 0.4363], ["Ge", 0.021, 0.589, 0.2316], ["Sr", 0.0889, 0.3431, 0.0367], ["O", 0.0631, 0.4608, 0.8686], ["O", 0.2548, 0.4493, 0.9512], ["Sr", 0.75, 0.4231, 0.1412], ["O", 0.575, 0.0656, 0.2795], ["Ge", 0.1946, 0.1843, 0.7758], ["O", 0.3743, 0.6517, 0.3321], ["Sr", 0.9897, 0.1643, 0.5218], ["Ge", 0.5334, 0.9349, 0.2445], ["Sr", 0.072, 0.7826, 0.4258], ["Ge", 0.2748, 0.9613, 0.267], ["O", 0.4269, 0.573, 0.574], ["O", 0.873, 0.1052, 0.9194], ["O", 0.3232, 0.9406, 0.9332], ["O", 0.0203, 0.5479, 0.0974], ["Ge", 0.9286, 0.5252, 0.6743], ["Sr", 0.0361, 0.8954, 0.1503], ["O", 0.5707, 0.3879, 0.2076], ["Sr", 0.4289, 0.6104, 0.7754], ["Sr", 0.2174, 0.4372, 0.5422], ["O", 0.5255, 0.8614, 0.3626]]}, "structure_after_r2scan": {"lattice_angstrom": [[12.209, -0.019, 0.395], [-0.019, 12.038, -0.203], [0.395, -0.203, 12.623]], "sites_fractional": [["Ge", 0.5849, 0.1495, 0.8828], ["O", 0.5861, 0.245, 0.5136], ["O", 0.1848, 0.0187, 0.1988], ["Ge", 0.8114, 0.2011, 0.9814], ["Sr", 0.4934, 0.3654, 0.3856], ["O", 0.5506, 0.6846, 0.6036], ["O", 0.7017, 0.2407, 0.8988], ["Sr", 0.8072, 0.6172, 0.3952], ["O", 0.6031, 0.9281, 0.1324], ["O", 0.3026, 0.1522, 0.726], ["O", 0.5803, 0.6828, 0.0655], ["O", 0.057, 0.2875, 0.2169], ["O", 0.792, 0.7586, 0.9886], ["O", 0.3488, 0.242, 0.1662], ["Sr", 0.2226, 0.2144, 0.3104], ["Ge", 0.8748, 0.9211, 0.5325], ["Sr", 0.6877, 0.4321, 0.8164], ["O", 0.3306, 0.2777, 0.4522], ["Ge", 0.205, 0.4465, 0.8259], ["Sr", 0.1698, 0.6846, 0.7113], ["O", 0.5522, 0.1673, 0.7515], ["Ge", 0.9892, 0.3416, 0.332], ["Sr", 0.4294, 0.384, 0.0295], ["Sr", 0.5387, 0.1879, 0.1592], ["Sr", 0.4398, 0.1113, 0.4774], ["O", 0.9612, 0.4883, 0.3151], ["O", 0.206, 0.8103, 0.2947], ["Sr", 0.4515, 0.3261, 0.6871], ["O", 0.8924, 0.32, 0.9823], ["O", 0.4967, 0.4292, 0.8574], ["O", 0.8351, 0.2365, 0.6323], ["O", 0.9681, 0.7124, 0.2629], ["Sr", 0.7556, 0.9593, 0.0075], ["Ge", 0.2781, 0.68, 0.2572], ["O", 0.4794, 0.1872, 0.9767], ["Sr", 0.692, 0.1067, 0.6133], ["O", 0.8991, 0.4744, 0.7598], ["O", 0.8599, 0.949, 0.1725], ["O", 0.1666, 0.8876, 0.7826], ["Sr", 0.9349, 0.2805, 0.7801], ["Ge", 0.2259, 0.8467, 0.8986], ["O", 0.8273, 0.5633, 0.5772], ["Ge", 0.6841, 0.6617, 0.9668], ["Sr", 0.7539, 0.7802, 0.1892], ["Sr", 0.788, 0.0967, 0.2845], ["Sr", 0.7375, 0.7362, 0.672], ["O", 0.7446, 0.1719, 0.1032], ["Sr", 0.2165, 0.9674, 0.5961], ["O", 0.629, 0.5209, 0.4311], ["O", 0.8554, 0.7874, 0.4832], ["Sr", 0.4551, 0.8285, 0.0365], ["Sr", 0.4198, 0.7759, 0.4923], ["Ge", 0.5537, 0.5467, 0.5528], ["O", 0.1367, 0.3279, 0.7712], ["Sr", 0.5442, 0.5982, 0.2398], ["O", 0.8334, 0.0343, 0.4602], ["O", 0.2943, 0.4867, 0.7218], ["O", 0.7462, 0.5303, 0.9728], ["O", 0.2267, 0.7743, 0.5531], ["O", 0.123, 0.8084, 0.9947], ["O", 0.805, 0.9348, 0.6603], ["O", 0.9385, 0.7017, 0.732], ["O", 0.3432, 0.6862, 0.1318], ["O", 0.6053, 0.4671, 0.6527], ["O", 0.0644, 0.566, 0.5856], ["O", 0.4221, 0.955, 0.5894], ["O", 0.7395, 0.594, 0.2276], ["O", 0.6391, 0.6718, 0.8382], ["O", 0.2688, 0.0201, 0.4028], ["Sr", 0.4281, 0.0016, 0.7685], ["O", 0.0168, 0.9404, 0.5519], ["Sr", 0.2872, 0.1102, 0.0401], ["Sr", 0.9291, 0.607, 0.9163], ["Sr", 0.2012, 0.6189, 0.0179], ["O", 0.8621, 0.2802, 0.3641], ["Sr", 0.9715, 0.9553, 0.7698], ["Sr", 0.7488, 0.3683, 0.5251], ["O", 0.0708, 0.124, 0.7078], ["O", 0.3068, 0.724, 0.8695], ["O", 0.1516, 0.1692, 0.9222], ["O", 0.3971, 0.9315, 0.2167], ["O", 0.6053, 0.0066, 0.8916], ["O", 0.1647, 0.5861, 0.2444], ["O", 0.0758, 0.3193, 0.4351], ["Ge", 0.0205, 0.5834, 0.2215], ["Sr", 0.0777, 0.3324, 0.0383], ["O", 0.1104, 0.5529, 0.8557], ["O", 0.2487, 0.4217, 0.9536], ["Sr", 0.7579, 0.4264, 0.1348], ["O", 0.5659, 0.0626, 0.3169], ["Ge", 0.1742, 0.182, 0.7858], ["O", 0.3616, 0.6347, 0.3498], ["Sr", 0.9811, 0.1606, 0.5252], ["Ge", 0.5384, 0.932, 0.2594], ["Sr", 0.069, 0.7417, 0.4617], ["Ge", 0.2649, 0.9481, 0.2831], ["O", 0.4228, 0.4942, 0.5335], ["O", 0.876, 0.0918, 0.907], ["O", 0.3261, 0.9413, 0.9381], ["O", 0.0155, 0.5386, 0.0899], ["Ge", 0.9371, 0.5695, 0.6603], ["Sr", 0.0374, 0.8824, 0.1619], ["O", 0.5634, 0.391, 0.1872], ["Sr", 0.4591, 0.6011, 0.7846], ["Sr", 0.2283, 0.4352, 0.5308], ["O", 0.5642, 0.8117, 0.3247]]}, "run_times": ["r²SCAN and HSE06 on the channel's crystal in our DFT code (8 atoms): 26 s on 16 vCPUs (Intel Xeon).", "melt and quench of the insulator on the channel with PET-MAD, 10 runs (219 atoms): 464 to 1,565 s each on 16 vCPUs (AMD EPYC, Intel Xeon).", "r²SCAN relaxation of the stack in our DFT code, 10 runs (219 atoms): 166 to 361 s each on 16 vCPUs (AMD EPYC, Intel Xeon).", "melt, quench and vibrations of the glass with PET-MAD, on its energy's gradient, 6 runs (106 atoms): 3,938 to 4,047 s each on 4 vCPUs (AMD EPYC).", "r²SCAN relaxation of the glass in our DFT code, 6 runs (106 atoms): 134 to 615 s each on 16 vCPUs (AMD EPYC, Intel Xeon).", "levels of the glass in our DFT code, once with HSE06 and twice with dielectric-dependent PBE0, 6 runs (106 atoms): 355 to 1,009 s each on 16 vCPUs (AMD EPYC, Intel Xeon)."]}